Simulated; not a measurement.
{"what": "The least recoil energy that knocks H off a surface, as in sputtering and in the ion step of plasma atomic layer etching", "surface": "Ge(100)-(2×1), with one H on each dimer atom", "kick": "It's given to the H atom, 50° from the outward normal, towards one azimuth that was drawn at random from those with no atom straight ahead.", "series": "Other records change the material, its ending, the modifier, its coverage, the kicked atoms or the angle.", "method": "Born–Oppenheimer molecular dynamics in plane-wave PAW DFT, with r²SCAN in VASP, a cutoff of 400 eV and no dipole correction. It has a shifted 2×2 mesh, Gaussian smearing of 0.08 eV, whose free energy it follows, and the PAW files Ge and H.", "search": "The kicked atoms are given one common velocity, and the rest start still, at 0 K. Velocity Verlet moves them on VASP's forces, with no thermostat and a time step that keeps each move under about 0.1 Å. As bonds stretch, the electrons are solved again from spin-polarised starts, and a lower state is taken. A trial near the threshold then goes back to about where that state became the lower. The energy that it still gains is added to the outward motion of the kicked atoms and their ligands. A trial ends once the leading atom has turned back, or has come clear, with whatever it carries, by 2.5 Å more than the covalent radii's sum and at least 4 Å, or by 0.8 Å less once it's over the whole slab and pulled by under 0.2 eV/Å. One that does neither in 1.6 ps or 700 steps, or that nears the slab's next image, counts as not leaving. One that is clear counts as leaving if it has energy to spare. That is its kinetic energy along the normal, less the binding that remains and the numerical drift of the total energy, of which a hot molecule, or one with atoms that weren't kicked, is charged only its rise's share. The binding comes from the slab and the fragment calculated apart, each neutral and as it stands. Kicks are tried until one that takes it off and one that doesn't lie within 6%. That assumes that a stronger kick never does less, which can fail where the atom runs into others or can take them with it. Where that seemed likely, a weaker kick was tried too.", "limits": "This is one site and one direction, and counts only the first flight. What leaves is taken to be neutral, and the electrons stay in their lowest state that was found. Their total spin is free to change, which a real flight may be too quick for, and would then cost more. There are no vibrations, which would spread the threshold, and no spin–orbit coupling, which would lower it for a heavy open-shell atom. It isn't the ion energy at which sputtering begins, since an ion passes on only part of its energy, and that has to be turned outwards.", "check_against_measurements": "Three thresholds in r²SCAN were checked against electron-beam damage. A threshold's largest part is the energy to free an atom, which was checked by 24 elements' cohesive energies, without zero-point or spin–orbit terms. In r²SCAN those are a mean of 0.36 eV (6%) off, and the differences between elements 0.51 eV (25%), of which 94% have the right sign. The three thresholds meet the marks that were set beforehand, but those differences miss theirs, of 20%, so a comparison between elemental solids is rough. Its bonds to other elements weren't checked.", "slab": "Ge₅₆H₂₄, over 128 Å². The slab was cut from the bulk crystal, with 7 atomic layers and an H-capped back. The lowest 2 layers and their H are held. Its lattice is r²SCAN+rVV10's, from our DFT code. Its free atoms were relaxed in r²SCAN in VASP, to a largest force of 0.04 eV/Å.", "threshold_in_r²SCAN": {"eV": 3.72, "between_eV": [3.689, 3.892], "found": "where the spare energy vanishes, by interpolation", "the_H_leaves_just_above_it_as": "H", "ratio_to_the_frozen_removal_energy": 1.18, "note": "After a kick of 3.689 eV, H comes clear, but too slowly along the normal to get away. It then still has 0.5 eV of sideways motion, and wasn't followed further, so it might bounce off, and a kick under this threshold remove it in the end."}, "the_kicked_atoms": {"about": "In r²SCAN, before the kick. Bonds are judged by distance, up to 1.25 times the covalent radii's sum, but none is counted between a compound's cations, and only one for an H on a non-metal. Bader's charges scatter by about 0.1 e between like atoms, and divide a bond between the host's own atoms unreliably.", "kicked_mass_Da": 1.0, "depth_of_the_H_under_the_highest_atom_Å": 0.0, "bonds_to_the_rest_Å": {"H–Ge": [1.55]}, "Bader_charges_e": {"the_kicked_H": -0.28, "mean_of_the_atoms_that_hold_it": {"Ge": 0.28}}, "the_slab's_gap_on_these_k_points_eV": 1.39}, "frozen_removal_energy": {"about": "The energy to take the kicked atoms far away with every atom frozen, theirs and the slab's, as single points on the r²SCAN structure. The slab and the free atoms are each neutral, and each the lowest that a few starting spins led to. The other methods start from r²SCAN's electronic states, and only rVV10 has long-range dispersion. Nothing relaxes, so it's more than a desorption energy.", "eV": {"r²SCAN": 3.16, "r²SCAN+rVV10": 3.17, "PBEsol": 3.15, "RPBE": 2.95, "HSE06": 3.14}, "the_methods": "agree that it costs energy", "spread_eV": 0.22, "spread_%_of_r²SCAN's": 7.1, "moments_in_r²SCAN_μB": {"free H": 1, "the slab that is left": 1.0}}, "trials_in_r²SCAN": [{"kick_eV": 3.689, "outcome": "H comes clear, but would fall back", "after_fs": 98, "steps_calculated": 122, "highest_rise_Å": 2.72, "kinetic_energy_along_the_normal_eV": 0.0, "binding_that_remains_eV": 0.01, "spare_eV": -0.01, "gained_by_changes_of_spin_state_eV": 0.02, "drift_of_the_total_energy_%_of_the_kick": 0.0}, {"kick_eV": 3.892, "outcome": "H leaves", "after_fs": 56, "steps_calculated": 84, "highest_rise_Å": 2.85, "kinetic_energy_along_the_normal_eV": 0.06, "binding_that_remains_eV": 0.01, "spare_eV": 0.04, "gained_by_changes_of_spin_state_eV": 0.03, "drift_of_the_total_energy_%_of_the_kick": 0.2}, {"kick_eV": 5.302, "outcome": "H leaves", "after_fs": 20, "steps_calculated": 51, "highest_rise_Å": 2.47, "kinetic_energy_along_the_normal_eV": 0.56, "binding_that_remains_eV": 0.01, "spare_eV": 0.54, "gained_by_changes_of_spin_state_eV": 0.03, "drift_of_the_total_energy_%_of_the_kick": 0.2}, {"kick_eV": 7.343, "outcome": "H leaves", "after_fs": 7, "steps_calculated": 25, "highest_rise_Å": 1.34, "kinetic_energy_along_the_normal_eV": 1.39, "binding_that_remains_eV": 0.12, "spare_eV": 1.27, "gained_by_changes_of_spin_state_eV": 0.01, "drift_of_the_total_energy_%_of_the_kick": 0.1}], "the_slowest_flight_that_left": {"about": "In r²SCAN, after the kick of 3.892 eV. The rise, the kinetic energy and the pull are along the normal, for the centre of mass of the kicked atoms with any ligands that hung on them, less any that have broken away. Their moment is that within the PAW spheres, which hold only part of it.", "columns": ["fs", "rise_Å", "kinetic_energy_eV", "the_cell's_potential_energy_eV", "pull_back_eV_per_Å", "moment_μB"], "rows": [[3.66, 0.53, 0.62, 1.76, 2.0, 0.0], [10.35, 1.02, 0.15, 2.93, 0.3, 0.34], [21.11, 1.52, 0.09, 3.12, 0.04, 0.38], [33.11, 2.01, 0.08, 3.13, 0.02, 0.38], [45.91, 2.5, 0.07, 3.14, 0.02, 0.38]], "hardest_pull_eV_per_Å": 2.29, "at_a_rise_of_Å": 0.33, "as_H_comes_clear": {"angle_from_the_normal_deg": 73, "kinetic_energy_of_its_sideways_motion_eV": 0.67, "kinetic_energy_of_the_slab_eV": 0.01, "largest_move_of_an_atom_of_the_slab_Å": 0.09}}, "least_energy_of_a_particle_that_could_give_the_kick": {"about": "By the kinematics of one elastic head-on collision, from the r²SCAN threshold. They hold only for one direct hit from behind the atom, as by an electron that has crossed a thin foil, and aren't thresholds for a plasma's ions.", "an_ion_eV": {"He": 5.78, "Ne": 20.5, "Ar": 38.7, "Kr": 79.1, "Xe": 123.0}, "an_electron_keV": 1.71}, "tests_of_the_method": {"The frozen removal energy in r²SCAN on a Γ-centred 3×3 mesh": {"eV": 3.16, "difference_eV": 0.0, "difference_%": 0.0}}, "structure": {"about": "In Å, with atoms counted from 0.", "cell": [[11.313, 0.0, 0.0], [0.0, 11.313, 0.0], [0.0, 0.0, 24.7]], "symbols": ["Ge", "Ge", "Ge", "Ge", "Ge", "Ge", "Ge", "Ge", "Ge", "Ge", "Ge", "Ge", "Ge", "Ge", "Ge", "Ge", "Ge", "Ge", "Ge", "Ge", "Ge", "Ge", "Ge", "Ge", "Ge", "Ge", "Ge", "Ge", "Ge", "Ge", "Ge", "Ge", "Ge", "Ge", "Ge", "Ge", "Ge", "Ge", "Ge", "Ge", "Ge", "Ge", "Ge", "Ge", "Ge", "Ge", "Ge", "Ge", "Ge", "Ge", "Ge", "Ge", "Ge", "Ge", "Ge", "Ge", "H", "H", "H", "H", "H", "H", "H", "H", "H", "H", "H", "H", "H", "H", "H", "H", "H", "H", "H", "H", "H", "H", "H", "H"], "positions": [[8.485, 5.657, 2.937], [0.0, 8.485, 2.937], [8.485, 0.0, 2.937], [0.0, 2.828, 2.937], [2.828, 5.657, 2.937], [5.657, 8.485, 2.937], [2.828, 0.0, 2.937], [5.657, 2.828, 2.937], [9.899, 4.243, 4.352], [1.414, 7.071, 4.352], [9.899, 9.899, 4.352], [1.414, 1.414, 4.352], [4.243, 4.243, 4.352], [7.071, 7.071, 4.352], [4.243, 9.899, 4.352], [7.071, 1.414, 4.352], [0.023, 5.634, 5.76], [2.851, 8.463, 5.762], [11.29, 0.024, 5.762], [2.806, 2.851, 5.76], [5.633, 5.68, 5.761], [8.463, 8.508, 5.76], [5.679, 11.291, 5.761], [8.509, 2.805, 5.761], [1.415, 4.243, 7.26], [4.242, 7.072, 7.263], [1.414, 9.9, 7.09], [4.242, 1.415, 7.091], [7.07, 4.242, 7.089], [9.899, 7.071, 7.089], [7.069, 9.899, 7.261], [9.897, 1.414, 7.264], [2.828, 5.657, 8.731], [5.656, 8.487, 8.73], [2.827, 0.001, 8.461], [5.657, 2.83, 8.46], [8.483, 5.658, 8.459], [0.0, 8.487, 8.459], [8.483, -0.001, 8.731], [11.312, 2.831, 8.728], [4.326, 4.158, 10.028], [7.154, 6.987, 10.028], [4.158, 9.986, 10.029], [6.986, 1.501, 10.028], [9.815, 4.331, 10.027], [1.33, 7.158, 10.028], [9.983, 9.815, 10.028], [1.496, 1.33, 10.027], [6.186, 5.126, 11.296], [9.016, 7.954, 11.295], [5.127, 0.532, 11.298], [7.955, 3.361, 11.294], [10.784, 6.189, 11.296], [2.299, 9.016, 11.298], [0.53, 10.783, 11.295], [3.358, 2.297, 11.294], [7.637, 4.808, 2.007], [9.334, 6.505, 2.007], [0.848, 9.334, 2.007], [10.465, 7.637, 2.007], [7.639, 10.467, 2.0], [9.331, 0.846, 2.0], [10.467, 1.982, 2.0], [0.846, 3.674, 2.0], [1.982, 4.811, 2.0], [3.674, 6.503, 2.0], [4.811, 7.639, 2.0], [6.503, 9.331, 2.0], [1.98, 10.465, 2.007], [3.677, 0.848, 2.007], [4.808, 1.98, 2.007], [6.505, 3.677, 2.007], [5.802, 5.512, 12.744], [8.632, 8.341, 12.743], [5.509, 0.148, 12.746], [8.336, 2.976, 12.743], [11.166, 5.804, 12.745], [2.681, 8.632, 12.747], [0.145, 11.168, 12.743], [2.974, 2.684, 12.742]], "held_atoms": [0, 1, 2, 3, 4, 5, 6, 7, 8, 9, 10, 11, 12, 13, 14, 15, 56, 57, 58, 59, 60, 61, 62, 63, 64, 65, 66, 67, 68, 69, 70, 71], "kicked_atoms": [72], "direction_of_the_kick": [-0.254, 0.723, 0.643], "moves_of_over_0.2_Å_by_the_end_of_the_trial_at_3.892_eV": {"H 72": [-1.7, 6.6, 2.85]}}, "run_times": ["r²SCAN relaxation in VASP (80 atoms): 733 s on 32 vCPUs (Intel Xeon).", "single point in VASP (r²SCAN), 8 runs (79 to 80 atoms): 92 to 440 s each on 32 vCPUs (AMD EPYC, Intel Xeon).", "single points of a free atom or molecule in VASP, in several spin states (r²SCAN) (1 atoms): 19 s on 16 vCPUs (Intel Xeon).", "a leg of a r²SCAN trajectory in VASP, 7 runs (80 atoms): 466 to 4,631 s each on 32 vCPUs (AMD EPYC, Intel Xeon).", "single points in VASP (r²SCAN, r²SCAN+rVV10, PBEsol, RPBE), 2 runs (79 to 80 atoms): 230 to 265 s each on 32 vCPUs (AMD EPYC, Intel Xeon).", "single points of a free atom or molecule in VASP, in several spin states (r²SCAN, r²SCAN+rVV10, PBEsol, RPBE) (1 atoms): 44 s on 16 vCPUs (Intel Xeon).", "r²SCAN single point in VASP, with Bader's charges by critic2 (80 atoms): 249 s on 32 vCPUs (AMD EPYC).", "single points in VASP (r²SCAN, HSE06), 2 runs (79 to 80 atoms): 596 to 1,584 s each on 32 vCPUs (AMD EPYC, Intel Xeon).", "single points of a free atom or molecule in VASP, in several spin states (r²SCAN, HSE06) (1 atoms): 64 s on 16 vCPUs (AMD EPYC)."]}